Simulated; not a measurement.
{"formula": "MgAs2", "space_group": "I4_122", "property": "point defect", "of": {"defect": "Si on As's site"}, "method": {"name": "r²SCAN supercell at one k-point, searched from several starting structures in PBEsol, corrected for its size, and set against HSE06's band edges", "program": "VASP 6.6.1, with our DFT code for the band edges and the permittivity, and pydefect 0.10.1 for the correction", "known_error": "Twenty-four acceptors' levels were 0.26 eV from measured ones on average, and mostly too deep; formation energies were 0.5 eV off for Schottky and Frenkel pairs, nearly all in halides, and a like calculation of neutral oxygen vacancies was 0.8 eV off."}, "notes": ["Charges from +3 to −1 were calculated, in a supercell of 48 atoms whose images lie 11.2 Å apart. There, at one mean-value k-point, away from Γ, VASP relaxed 19 defect structures with PBEsol, and then, with r²SCAN, the best at each charge that the defect held. A relaxation stops, often at its first step in the second functional, once it is predicted to gain under 4 meV more in the first or 8 meV in the second, and that gain is counted. One that runs out of steps may have up to 50 meV left. The size correction (after Kumagai and Oba) uses a static permittivity of 12.4 to 14.0 by axis.", "The remaining notes are on the crystal's structure and ground state.", "The gap in r²SCAN is typically 20 to 30% too narrow, by our tests."], "caution": "Some of these results are doubtful; see the notes after them.", "structure": {"cell": {"a": 7.945, "c": 4.602}, "sites": [["Mg", "4a", 0, 0, 0], ["As", "8f", 0.4432, 0.25, 0.125]], "relaxed_in": "r²SCAN", "starting_structure": "a calculated one from the Alexandria database"}, "values": {"host_band_gap_eV": 1.49, "stable_charges": [1, 0, -1], "transition_levels": [{"charges": "+1/0", "above_valence_band_eV": 0.42, "below_conduction_band_eV": 1.07}, {"charges": "0/-1", "above_valence_band_eV": 0.65, "below_conduction_band_eV": 0.84}], "formation_energy_with_fermi_level_at_valence_band_top_eV": {"+3": 1.76, "+2": 1.67, "+1": 1.52, "0": 1.94, "-1": 2.59}, "formation_energy_with_fermi_level_in_mid_gap_eV": 1.84, "growth_for_these_energies": {"favours_the_defect": "most", "chemical_potentials_from_elements_at_0_K_eV": {"Si": -0.28, "As": -0.06}, "in_equilibrium_with": ["the phases into which the crystal would decompose, in its place", "solid Mg₃As₂ from the Materials Project", "solid MgAs₄ from the Materials Project", "solid MgSiAs₂ from the Materials Project"]}, "unpaired_electrons": {"+1": 0, "0": 1, "-1": 0}, "capture_of_a_carrier": {"charge_before": 0, "captures": "electron", "zero_phonon_line_eV": 0.84, "relaxation_energy_eV": 0.29, "mean_phonon_energy_meV": 28, "huang_rhys_factor": 10.5, "classical_barrier_to_nonradiative_capture_eV": 0.26, "emission_peak_if_radiative_eV": 0.55, "emission_width_at_300_K_eV": 0.3}}, "ground_state": {"method": "r²SCAN", "program": "our DFT code", "energy_above_hull_meV_per_atom": 46, "magnetic_order": "none"}, "notes_on_the_results": {"notes": ["Aligned by the mean electrostatic potential, HSE06's valence-band top lies 0.24 eV below r²SCAN's, and its conduction-band bottom 0.08 eV above r²SCAN's, whose gap is 1.17 eV with the supercell's settings. Unless it is said below, a deep level stays put while those edges move, so its depth changes by that edge's shift.", "At a charge of −1, it has 2 As at 2.41 Å and 2 Mg at 2.61 Å, where As had 2 As at 2.46 Å and 2 Mg at 2.67 Å. At a charge of 0, with one unpaired electron and 41% of the atoms' spin on one Si, it has 2 As at 2.38 Å and 2 Mg at 2.66 to 2.81 Å, where As had 2 As at 2.46 Å and 2 Mg at 2.67 Å. At a charge of +1, it has 3 As at 2.33 to 2.75 Å and 1 Mg at 2.59 Å, where As had 2 As at 2.46 Å and 2 Mg at 2.67 Å (of which 1 Mg is now 3.77 Å away), and lies 0.9 Å off the site.", "At a charge of +3 it or the atoms near it can rearrange, but the best such structure that was found misses being stable by 0.24 eV where it comes nearest: it has 4 As at 2.32 to 2.49 Å, where As had 2 As at 2.46 Å and 2 Mg at 2.67 Å (of which 2 Mg are now 3.28 to 4.39 Å away), and lies 1.6 Å off the site, and one Mg atom has moved 1.2 Å away from the defect's site.", "These energies put the crystal 46 meV per atom above its competing phases of other formulas, so it is taken as level with them, which narrows the chemical potentials' range or fixes them.", "At a charge of 0 the defect can capture an electron from the conduction-band bottom, which frees 0.84 eV. The atoms then move, by 2.7 amu^½ Å in mass-weighted distance, and give 0.29 eV to phonons, so the emission peaks at 0.55 eV. Of that relaxation, 0.05 eV is the correction for the cell's size, mostly for the ions' polarisation beyond it. The motion and its forces are only those within the cell. By the forces that set off that motion, the phonons' mean energy is 28 meV, and so the Huang–Rhys factor is 10. That makes the band 0.21 eV wide at half its height in the cold, and 0.30 eV at 300 K. The two states' parabolas cross 0.26 eV up, which is the classical barrier to capture without light. Any error in HSE06's gap passes into these energies. Stiff modes rule the phonons' mean energy, so the Huang–Rhys factor is a lower bound. In our tests in GaN, this method's emission peaks were 0.15 to 0.9 eV too low.", "The charge 0 is stable by only 0.11 eV, which is within this method's error, so it may not be stable at all. Only the nearest neighbours are listed, so longer bonds may be left out.", "The remaining notes are on the crystal's structure and ground state.", "Only estimates put some other structures of this formula higher, so one may still be lower. They rest on stored DFT results in our DFT code's r²SCAN+rVV10, shifted by a fit to the scale of our DFT code's r²SCAN. Only the shift depends on structures that a learned potential relaxed."]}, "run_times": {"this_property": ["Our DFT code, r²SCAN single point (6 atoms, 81 k-points): 4 s on 4 vCPUs (AMD EPYC 9R45).", "Our DFT code, HSE06 single point with band energies (6 atoms, 6×6×6 k-mesh, bands at 2 k-points): 69 s on 16 vCPUs (Intel Xeon).", "Our DFT code, r²SCAN single point with band energies (6 atoms, 192 k-points, bands at 4 k-points): 9 s on 4 vCPUs (Intel Xeon 6975P-C).", "Our DFT code, r²SCAN DFPT Γ-point phonons, permittivity and Born charges with their ground state (6 atoms, 160 k-points, 640-point k-mesh for the density and further k-points of its own for the field's response): 35 s on 16 vCPUs (AMD EPYC).", "pydefect, finite-size charge corrections, 22 runs: 2 to 3 s each on 4 vCPUs (AMD EPYC), summing to 49 s.", "Its runs, timed or not, include those on the perfect crystal, and any on an element, but not those behind its hull of competing phases."]}}